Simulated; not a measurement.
{"material": "amorphous SiO₂/largely crystalline HfO₂ with an oxide layer of 50% Dy and 50% La", "family": "dipole layers between amorphous silica and largely crystalline hafnia", "design": {"dopant": "La", "codopant": "Dy", "share": 50}, "added_cations_1e14_per_cm2": {"Dy": 3.63, "La": 3.63}, "method": "Learned potentials made this structure. NEP89 quenched the two films, and PET-MAD relaxed them, and then, with every mass set to 25 u, melted the middle of the stack at 5000 K, held it at 3200 K for 4.5 ps, cooled it to 1400 K in 9 ps and then to 100 K, and relaxed it. r²SCAN in our DFT code at 500 eV (PAW, Γ point, dipole correction) then relaxed it for up to 12 steps, towards 0.12 eV/Å. Atoms tagged 0 stayed where the potentials put them, and those tagged 2 moved as one body. The undoped stacks' and crystalline oxides' values were calculated beforehand in our DFT code, with the same PAW files. A threshold shift is the vacuum step of a blank, which is the same stack with a layer of HfO₂, less this stack's. The learned potential is poor for open 4f shells, so it melted Y in place of Dy, and only the DFT relaxation tells the two apart. There Dy is trivalent, with its 4f electrons held in the core, so their levels are left out of the gap.", "check_against_measurements": "This method missed its check: for six elements, differences between mean shifts were 0.32 V off, where 0.25 was allowed and predicting no change gives 0.44. That supports a large change's direction, and not its size. The other quantities are unchecked. Measured with Dy alone, in other stacks: about −0.25 V from a 1 nm cap, of which an unknown share reached the interface (Van Elshocht et al., Journal of Vacuum Science and Technology B 27, 209, 2009).", "limits": "There is no silicon channel, gate metal or fixed charge, and the layer was put at the interface by hand. The potentials have no explicit long-range electrostatics. PET-MAD's energies favour large dipoles more than r²SCAN's do, so it probably exaggerates differences between layers. The slab's free faces can set its gap. The melt's height is fixed by an assumed volume for each oxide, which the added thickness mostly repeats.", "note": "This is one small glass. Its step scatters from glass to glass by 0.6 to 1.2 V, depending on the layer, so only the mean of many is a prediction. A state's shares are as our DFT code divides it among the atoms, and another division would give other shares.", "caution": "Some of these results are doubtful; see the notes after them.", "zero_of_the_shifts": "The blank only adds HfO₂ to HfO₂, which should shift nothing, yet its vacuum step lies 0.26 ± 0.05 V from that of the stack with no layer, for an unknown cause. So the zero of these shifts is unsure by about that much, and those from the blank were mostly more negative than the measured ones.", "threshold_shift_of_all_cells_V": {"mean": -0.479, "standard_error": 0.073, "cells": 128, "mean_from_the_stack_with_no_layer": -0.215}, "r2SCAN": {"vacuum_step_hafnia_less_silica_eV": -1.335, "slab_gap_eV": 3.941, "highest_filled_state_shares": {"O": 0.93, "Si": 0.0, "Hf": 0.03, "La": 0.03, "Dy": 0.01}, "lowest_empty_state_shares": {"O": 0.42, "Si": 0.0, "Hf": 0.55, "La": 0.01, "Dy": 0.02}, "threshold_shift_V": -0.292, "largest_force_left_eV_per_angstrom": 0.084, "dopants": {"Dy": {"effective_coordination_number": 4.97, "oxygen_bond_angstrom": 2.233, "share_of_its_oxygens_on_Si": 0.52, "share_of_its_oxygens_on_Hf": 0.81}, "La": {"effective_coordination_number": 6.26, "oxygen_bond_angstrom": 2.457, "share_of_its_oxygens_on_Si": 0.24, "share_of_its_oxygens_on_Hf": 0.84}}, "Si_O_Si_bridges": 39, "oxygens_on_one_Si": 18, "O_O_bonds": 0}, "structure_from_the_learned_potentials": {"cell_angstrom": [10.5, 10.5, 29.0], "elements": "O O O Si O Si Si Si O O O O O O Si O Si Si O O O O O O Si O Si O O Si Si Si O Si O O O Si Si O O O O O O O O Si O O O Si O Si O O O O O O Si O Si O Si O Si O Si O Si O O O O O O O Hf O O O O O O Hf Hf Hf O Hf O Hf O O Hf O O O O O O O O O O Hf O O Hf O O O O Hf O Hf Hf O O O O Hf O Hf O O Hf O O O Hf Hf O O Hf Hf Hf Hf O Hf Hf O O Hf O O La O O O O Dy O O La O Dy O La Dy La O Dy O", "tags": "10100011111111100111100011000101010111110011101110101110000000100111000011211211212212221111122212121121122211221111222221211221111121222221222111111111111111111111", "positions_angstrom": [[6.183, 7.002, 11.44], [4.009, 0.845, 5.629], [8.794, 8.869, 9.864], [4.506, 9.771, 5.744], [3.148, 3.468, 6.096], [2.521, 4.906, 6.693], [3.58, 5.073, 9.646], [8.338, 3.08, 8.796], [7.396, 10.446, 11.613], [4.048, 6.448, 13.776], [8.619, 3.231, 12.894], [2.337, 5.218, 15.435], [2.27, 4.409, 10.338], [7.14, 6.852, 13.901], [5.272, 9.936, 16.041], [4.399, 2.02, 7.989], [7.486, 9.611, 5.935], [5.382, 2.674, 9.105], [6.33, 8.853, 15.33], [1.744, 10.081, 13.413], [8.87, 8.442, 12.626], [7.993, 0.663, 5.794], [10.472, 0.589, 6.178], [8.596, 8.468, 5.521], [5.991, 0.776, 11.596], [7.238, 2.902, 15.018], [9.773, 7.464, 6.077], [3.448, 8.718, 5.033], [9.188, 4.302, 8.206], [2.818, 7.365, 17.497], [3.411, 1.947, 6.692], [6.969, 6.057, 12.509], [0.634, 7.739, 5.187], [9.066, 4.165, 11.601], [2.069, 1.305, 7.35], [6.207, 2.013, 12.721], [1.33, 6.592, 13.615], [8.692, 9.519, 11.356], [1.66, 3.82, 11.713], [6.77, 3.192, 8.44], [2.666, 6.396, 5.985], [0.243, 10.16, 8.574], [0.72, 8.047, 10.216], [4.766, 3.973, 9.869], [0.138, 4.399, 11.747], [9.349, 5.873, 6.004], [5.441, 9.235, 9.961], [2.676, 5.662, 13.906], [2.614, 4.362, 12.922], [8.902, 1.745, 8.072], [5.788, 1.53, 10.169], [9.834, 4.478, 6.718], [3.931, 6.535, 10.316], [7.047, 3.186, 13.454], [8.617, 3.188, 10.389], [1.863, 9.152, 6.873], [10.144, 7.732, 7.654], [6.03, 9.548, 5.162], [9.42, 3.087, 5.912], [0.948, 4.583, 6.867], [9.185, 1.55, 6.472], [3.348, 5.159, 8.05], [5.25, 7.539, 10.232], [7.209, 9.273, 7.498], [2.166, 7.961, 5.758], [8.334, 5.594, 11.711], [10.27, 8.648, 9.068], [6.35, 4.592, 12.97], [1.078, 0.036, 7.234], [4.611, 9.432, 7.342], [5.838, 8.989, 8.296], [5.655, 7.423, 8.685], [7.103, 2.575, 17.666], [6.0, 4.853, 16.159], [1.656, 4.396, 23.915], [4.746, 2.973, 18.296], [8.19, 8.087, 20.179], [4.095, 0.887, 23.965], [8.142, 0.988, 16.746], [1.21, 1.363, 15.207], [1.691, 2.649, 21.958], [1.07, 9.921, 17.453], [1.655, 0.896, 23.911], [6.908, 7.89, 23.916], [8.2, 1.451, 19.97], [5.533, 4.39, 22.442], [0.284, 4.393, 22.439], [8.201, 6.139, 23.539], [0.387, 4.295, 20.382], [1.698, 9.831, 15.523], [8.346, 10.082, 18.098], [1.043, 6.094, 19.665], [6.06, 0.859, 16.143], [4.098, 4.389, 23.966], [5.532, 0.888, 22.443], [9.346, 0.892, 23.967], [5.272, 7.728, 20.337], [1.693, 9.641, 21.957], [3.686, 2.727, 15.501], [9.348, 4.391, 23.965], [9.678, 6.012, 18.797], [0.514, 7.994, 20.29], [9.664, 2.644, 22.149], [0.014, 0.591, 20.162], [9.005, 6.953, 15.863], [8.199, 9.639, 23.541], [9.669, 9.644, 22.152], [4.416, 2.639, 22.152], [8.62, 9.99, 20.061], [5.496, 4.342, 20.372], [6.943, 6.142, 21.956], [9.667, 6.141, 22.146], [4.994, 9.344, 17.495], [4.845, 6.048, 19.39], [3.821, 10.2, 15.297], [0.579, 6.568, 15.641], [8.198, 2.641, 23.542], [4.418, 9.638, 22.149], [6.944, 9.635, 21.958], [6.907, 4.393, 23.912], [1.657, 7.89, 23.909], [6.586, 2.7, 19.63], [1.694, 6.138, 21.953], [8.402, 8.454, 14.676], [4.226, 6.568, 17.466], [4.418, 6.139, 22.149], [0.282, 0.894, 22.442], [5.556, 1.047, 20.314], [9.555, 2.32, 17.401], [6.756, 5.989, 18.616], [1.409, 9.716, 19.36], [9.923, 2.636, 19.387], [9.349, 7.889, 23.962], [8.313, 3.957, 19.635], [0.285, 7.89, 22.437], [5.536, 7.888, 22.442], [2.949, 6.138, 23.538], [2.948, 2.64, 23.54], [4.098, 7.888, 23.966], [8.124, 6.147, 19.998], [2.949, 9.637, 23.54], [6.941, 2.639, 21.959], [6.905, 0.89, 23.912], [5.417, 2.958, 16.415], [2.508, 7.953, 16.018], [10.374, 4.678, 15.836], [10.252, 1.28, 13.375], [8.706, 0.003, 15.054], [1.582, 2.249, 12.056], [1.318, 2.83, 18.462], [2.896, 0.413, 19.66], [4.678, 9.683, 19.529], [10.05, 10.36, 11.652], [4.694, 0.089, 12.185], [3.437, 1.391, 13.499], [2.842, 8.23, 18.882], [1.533, 3.234, 16.334], [1.424, 6.482, 17.634], [8.316, 4.756, 16.914], [0.779, 8.433, 12.369], [3.093, 2.84, 19.879], [0.122, 8.573, 14.854], [5.334, 6.738, 15.409], [2.952, 5.33, 19.575]]}, "structure_after_r2SCAN": {"cell_angstrom": [10.5, 10.5, 29.0], "elements": "O O O Si O Si Si Si O O O O O O Si O Si Si O O O O O O Si O Si O O Si Si Si O Si O O O Si Si O O O O O O O O Si O O O Si O Si O O O O O O Si O Si O Si O Si O Si O Si O O O O O O O Hf O O O O O O Hf Hf Hf O Hf O Hf O O Hf O O O O O O O O O O Hf O O Hf O O O O Hf O Hf Hf O O O O Hf O Hf O O Hf O O O Hf Hf O O Hf Hf Hf Hf O Hf Hf O O Hf O O La O O O O Dy O O La O Dy O La Dy La O Dy O", "tags": "10100011111111100111100011000101010111110011101110101110000000100111000011211211212212221111122212121121122211221111222221211221111121222221222111111111111111111111", "positions_angstrom": [[6.089, 7.141, 11.44], [4.009, 0.845, 5.629], [8.733, 8.865, 9.767], [4.506, 9.771, 5.744], [3.148, 3.468, 6.096], [2.521, 4.906, 6.693], [3.578, 5.128, 9.631], [8.306, 3.089, 8.763], [7.371, 10.539, 11.518], [3.9, 6.583, 13.582], [8.589, 3.434, 12.838], [2.23, 5.445, 15.344], [2.238, 4.504, 10.267], [7.052, 6.967, 13.853], [5.13, 10.194, 15.804], [4.399, 2.02, 7.989], [7.486, 9.611, 5.935], [5.371, 2.73, 9.073], [6.171, 9.098, 15.096], [1.652, 10.289, 13.223], [8.762, 8.52, 12.515], [7.993, 0.663, 5.794], [10.472, 0.589, 6.178], [8.596, 8.468, 5.521], [5.981, 0.879, 11.577], [7.207, 3.122, 14.95], [9.773, 7.464, 6.077], [3.448, 8.718, 5.033], [9.188, 4.302, 8.206], [2.648, 7.659, 17.286], [3.411, 1.947, 6.692], [6.892, 6.18, 12.458], [0.634, 7.739, 5.187], [8.974, 4.316, 11.493], [2.069, 1.305, 7.35], [6.242, 2.121, 12.676], [1.192, 6.727, 13.481], [8.619, 9.559, 11.233], [1.53, 3.957, 11.594], [6.75, 3.225, 8.368], [2.666, 6.396, 5.985], [0.243, 10.16, 8.574], [0.686, 8.047, 10.174], [4.759, 4.024, 9.861], [0.039, 4.59, 11.56], [9.349, 5.873, 6.004], [5.38, 9.284, 9.919], [2.531, 5.807, 13.794], [2.415, 4.455, 12.874], [8.902, 1.745, 8.072], [5.789, 1.614, 10.146], [9.834, 4.478, 6.718], [3.878, 6.602, 10.283], [7.02, 3.344, 13.375], [8.521, 3.236, 10.366], [1.863, 9.152, 6.873], [10.144, 7.732, 7.654], [6.03, 9.548, 5.162], [9.42, 3.087, 5.912], [0.948, 4.583, 6.867], [9.185, 1.55, 6.472], [3.348, 5.159, 8.05], [5.184, 7.611, 10.205], [7.209, 9.273, 7.498], [2.166, 7.961, 5.758], [8.219, 5.729, 11.593], [10.241, 8.654, 9.042], [6.273, 4.707, 12.877], [1.078, 0.036, 7.234], [4.611, 9.432, 7.342], [5.838, 8.989, 8.296], [5.655, 7.423, 8.685], [6.884, 2.8, 17.479], [5.806, 5.097, 15.919], [1.433, 4.748, 23.669], [4.543, 3.335, 18.069], [7.944, 8.44, 19.947], [3.872, 1.238, 23.719], [7.969, 1.329, 16.444], [1.024, 1.588, 14.968], [1.468, 3.001, 21.712], [0.892, 10.218, 17.222], [1.432, 1.247, 23.665], [6.685, 8.242, 23.67], [7.986, 1.756, 19.786], [5.31, 4.742, 22.196], [0.062, 4.744, 22.193], [7.978, 6.491, 23.293], [0.164, 4.63, 20.139], [1.555, 10.075, 15.307], [8.163, 10.441, 17.822], [0.839, 6.426, 19.448], [5.892, 1.13, 15.865], [3.875, 4.74, 23.72], [5.309, 1.24, 22.197], [9.123, 1.243, 23.721], [5.052, 8.07, 20.107], [1.47, 9.992, 21.711], [3.506, 2.93, 15.298], [9.126, 4.742, 23.719], [9.48, 6.354, 18.579], [0.297, 8.349, 20.044], [9.441, 2.995, 21.903], [-0.162, 0.934, 19.9], [8.886, 7.258, 15.775], [7.976, 9.99, 23.295], [9.446, 9.996, 21.906], [4.193, 2.99, 21.906], [8.454, 10.324, 19.77], [5.302, 4.682, 20.136], [6.72, 6.493, 21.71], [9.444, 6.493, 21.9], [4.872, 9.627, 17.27], [4.647, 6.379, 19.179], [3.662, 10.444, 15.102], [0.416, 6.81, 15.472], [7.975, 2.992, 23.296], [4.195, 9.989, 21.903], [6.721, 9.987, 21.712], [6.684, 4.744, 23.666], [1.434, 8.241, 23.663], [6.392, 3.026, 19.411], [1.471, 6.489, 21.707], [8.258, 8.683, 14.529], [4.045, 6.852, 17.264], [4.195, 6.49, 21.903], [0.059, 1.246, 22.196], [5.322, 1.403, 20.077], [9.355, 2.658, 17.163], [6.558, 6.341, 18.381], [1.234, 10.043, 19.122], [9.719, 2.96, 19.144], [9.126, 8.24, 23.716], [8.108, 4.28, 19.352], [0.062, 8.242, 22.191], [5.313, 8.24, 22.196], [2.726, 6.49, 23.292], [2.725, 2.992, 23.294], [3.875, 8.24, 23.72], [7.923, 6.511, 19.758], [2.726, 9.989, 23.294], [6.718, 2.991, 21.713], [6.682, 1.241, 23.666], [5.221, 3.218, 16.218], [2.381, 8.213, 15.794], [10.204, 4.94, 15.591], [10.122, 1.393, 13.119], [8.557, 0.248, 14.803], [1.438, 2.379, 11.842], [1.11, 3.148, 18.234], [2.718, 0.735, 19.41], [4.508, 10.02, 19.289], [9.994, 10.382, 11.468], [4.682, 0.215, 12.169], [3.305, 1.596, 13.301], [2.67, 8.562, 18.644], [1.329, 3.459, 16.099], [1.24, 6.808, 17.437], [8.123, 5.046, 16.704], [0.719, 8.565, 12.27], [2.894, 3.155, 19.634], [-0.0, 8.801, 14.632], [5.134, 7.0, 15.235], [2.75, 5.663, 19.358]]}, "notes_on_the_results": {"known_limit": "Where our DFT code holds a lanthanide's 4f shell in the core, it uses pslibrary's PAW files with an added f projector. That projector was set by agreement with VASP, so a repeat in VASP isn't wholly independent. "}, "run_times": ["melt and quench of 2 cells with the learned potential PET-MAD, 64 runs (164 atoms): 2,774 to 5,912 s each on 4 vCPUs (AMD EPYC, Intel Xeon).", "r²SCAN relaxation in our DFT code, 128 runs (164 atoms): 111 to 2,070 s each on 16 vCPUs (AMD EPYC, Intel Xeon).", "HSE06 single point in our DFT code, 4 runs (164 atoms): 469 to 1,177 s each on 16 vCPUs (AMD EPYC, Intel Xeon)."]}